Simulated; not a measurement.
{"formula": "C14H20Br2O2", "space_group": "P2_1/c", "property": "refractive index and optical absorption", "method": {"name": "r²SCAN+rVV10 by independent particles, moved to HSE06's gap, without excitons, local fields, phonons or spin–orbit coupling", "program": "dft", "known_error": "In our tests on three crystals of molecules or rare-gas atoms the refractive index was 6 to 9% too high, partly because their relaxed cells are denser than the measured ones."}, "notes": ["The onsets rest on HSE06's gap, which is too narrow in such crystals, and leave out excitons, which lower a real edge and so take back much of that error, or reverse it. In our two tests, that gap lay 0.3 and 0.4 eV above the measured edge of absorption.", "Coordinates of k are in the reciprocal axes of the conventional cell.", "The remaining notes are on the crystal's structure and ground state.", "In a crystal of molecules, the gap in r²SCAN+rVV10 was typically 35 to 45% narrower than by G₀W₀ in our tests."], "values": {"refractive_index_at_long_wavelengths": 1.72, "electronic_permittivity": 2.95, "refractive_index_at_589_nm": 1.75, "refractive_index_at_589_nm_by_polarisation": {"along b": 1.74, "at 39° from c": 1.75, "at 32° from a": 1.78}, "birefringence_at_long_wavelengths": 0.038, "birefringence_at_589_nm": 0.04, "abbe_number": 27, "onset_of_direct_absorption_at_1_per_μm_eV": 4.33, "onset_above_band_gap_eV": 0.07, "onset_of_direct_absorption_at_10_per_μm_eV": 4.33, "direct_absorption_at_589_nm_per_μm": 0, "efficiency_of_an_ideal_solar_cell_0.5_μm_thick_by_direct_absorption_percent": 0.0}, "structure": {"cell": {"a": 8.304, "b": 12.442, "c": 6.967, "beta": 97.06}, "sites": [["C", "4e", 0.0266, 0.1356, 0.3028], ["C", "4e", 0.1259, 0.1106, 0.1384], ["C", "4e", 0.123, 0.5663, 0.2043], ["C", "4e", 0.2814, 0.1764, 0.1568], ["C", "4e", 0.3478, 0.5456, 0.0251], ["C", "4e", 0.4197, 0.0312, 0.6546], ["C", "4e", 0.4315, 0.5757, 0.8714], ["H", "4e", 0.0096, 0.7203, 0.2032], ["H", "4e", 0.0523, 0.1268, -0.0003], ["H", "4e", 0.1019, 0.1232, 0.4414], ["H", "4e", 0.0904, 0.0192, 0.7002], ["H", "4e", 0.1549, 0.0247, 0.1398], ["H", "4e", 0.2062, 0.582, 0.3359], ["H", "4e", 0.2545, 0.2625, 0.1534], ["H", "4e", 0.3553, 0.1603, 0.0407], ["H", "4e", 0.356, 0.1595, 0.2936], ["H", "4e", 0.3602, 0.0567, 0.7764], ["O", "4e", 0.2024, 0.5921, 0.0384], ["Br", "4e", 0.3397, 0.6813, 0.6953]], "relaxed_in": "r²SCAN+rVV10", "starting_structure": "a measured one from the Crystallography Open Database"}, "ground_state": {"method": "r²SCAN+rVV10", "program": "dft", "energy_above_hull_meV_per_atom": 157, "magnetic_order": "none"}, "notes_on_the_results": {"notes": ["Every transition is moved up by 0.82 eV, which makes the least direct gap 4.33 eV, as in HSE06. The band gap in HSE06 is 4.26 eV, and without phonons nothing is absorbed between the two.", "The transition across r²SCAN+rVV10's least direct gap, at a point near k = (0.03, 0, −0.45), is weak: its Kane energy 2|p|²/m is 0.98 eV, as a mean over polarisations. Several states lie at each end, and the Kane energy is summed over those at one end. The first transition at that point whose mean Kane energy is 1 eV or more lies 0.89 eV higher. But absorption is strong just above that gap, so the transition across the least direct gap doesn't describe the edge.", "Some polarisation reaches 1 per μm at 4.33 eV, and each has done so by 5.07 eV. But they don't all reach it at once until 5.39 eV.", "Up to 11 eV, the mean ε₂, smoothed by 0.1 eV, has 7 peaks, of which the lowest in energy and the most prominent are 2.1 at 4.5 eV, 3.7 at 5.5 eV, 2.6 at 6.4 eV and 4.2 at 10.5 eV."]}, "run_times": {"this_property": ["HSE06 single point with band energies (76 atoms, 8 k-points, bands at 6 k-points): 24 s on 32 vCPUs (AMD EPYC).", "r²SCAN+rVV10 single point with independent-particle optics (76 atoms, 24 k-points, 279 bands, k·p interpolation between the k-points): 1.8 min on 16 vCPUs (Intel Xeon).", "r²SCAN+rVV10 single point with independent-particle optics (76 atoms, 24 k-points, 1 k-point for the optics, 113 empty bands): 34 s on 16 vCPUs (Intel Xeon).", "Together these used 50 vCPU-minutes."]}}